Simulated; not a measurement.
{"title": "In (second layer) + Ge (top layer) → In (top layer) + Ge (second layer), on Ge(001)-2×1", "sort": "direct exchange between the top two layers", "process": "epitaxy on Ge from the vapour, or its doping, pretreatment or contamination", "equation": "In (second layer) + Ge (top layer) → In (top layer) + Ge (second layer)", "surface": "Ge(001)-2×1: rows of dimers, eight to a cell. It is clean.", "series": [{"series": "direct exchange between the top two layers, as the dopant changes (crystal: Ge; face: (001)-2×1; cover: none)", "what_changes": "the dopant", "here": "In"}, {"series": "direct exchange between the top two layers, as the crystal changes (dopant: In; face: (001)-2×1; cover: none)", "what_changes": "the crystal", "here": "Ge"}], "method": {"slab": "The slab has 7 atomic layers, and was built at the bulk's r²SCAN+rVV10 lattice constants. Its lowest two layers are held, as is the underside's ending of H. The top's reconstruction and cover were chosen, and weren't tested against others. For this record DFT relaxed all but the 64 held atoms of the slab's 144 (InGe₁₁₁H₃₂), in a periodic cell of 16.00 by 16.00 Å at 90° (2.56 nm²) that is 22.5 Å high.", "dft": "Plane-wave PAW DFT in our DFT code, with a cutoff of 510 eV (around which the plane waves fade out), the single k-point (0.25, 0.25), Gaussian smearing of 0.02 eV and a dipole correction. Structures were converged on r²SCAN+rVV10's own forces, to 0.03 eV/Å unless a doubt says otherwise, by our optimiser, in which a learned potential only chooses the next point. Each energy is then a single point with a search for lower electronic states, magnetic ones included. The values in HSE06-D3(BJ), rev-vdW-DF2 and RPBE are such single points on r²SCAN+rVV10's structures, and not those methods' own minima or saddles. RPBE has no dispersion term, so can put a state that dispersion binds, as it does a large adsorbed molecule, far too high.", "search": "Paths were searched with the potential PET-MAD (PET-MAD-S 1.6, learned from r²SCAN without spin), with D3(BJ) added. It relaxed 32 chains of images to 2 given ends, and found 32 paths, repeats included. 4 of the lowest paths were then tried in DFT. The record gives one that runs downhill from the gas if there is one, and otherwise the lowest, preferring those without side reactions. Each saddle has a negative curvature in DFT, and was followed down on both sides. A lower path, or another reaction altogether, may exist.", "zero_point_terms": "They are harmonic, from the vibrations of 7 atoms at and around the reacting bonds, with all the others held. Each is for r²SCAN+rVV10's own states, and needn't suit a method whose value is between others.", "warnings": "The optimiser's points go through the program's interface for dynamics, which can warn of a trajectory's energy whenever the search jumps to an unrelated structure. A real change of electronic state at a given structure shows against its single point, and is then listed as a doubt."}, "known_errors": ["This sort of step hasn't been checked against measurements. Where 17 of our saddles' energies from the gas were set against experiments, mostly for small molecules on silicon and metals, r²SCAN+rVV10 was off by 0.38 eV on average (70% of their mean size), and too low in 16. On the same structures the error was 0.30 eV (55%) in rev-vdW-DF2, 0.28 eV (51%) in RPBE.", "In 94 random steps of this kind, a second search with two to four times the tries found a path more than 0.1 eV lower, or one with no barrier, in 6, where barriers averaged 1.0 eV. Six slower ones hadn't ended, and neither search can find a mechanism that wasn't among its routes.", "On our structures, mostly of non-metals, VASP's single points repeated 133 of r²SCAN+rVV10's barriers to 0.008 eV on average (1% of their mean size), and 159 reaction energies to 0.012 eV (1%). A finer k-mesh moved such values by under 0.01 eV on average (under 1%), and by 0.17 eV at most.", "Energies are electronic ones, extrapolated to no smearing, with no zero-point, thermal or entropy terms and no spin–orbit coupling. They hold for this slab and coverage, and the slab's size wasn't varied for this case."], "reacting_bonds": {"site_and_mechanism": "the two bonded atoms swap places directly, with no adatom or vacancy to help"}, "outcome": "4 saddles were found on the path.", "values": [{"quantity": "barrier", "definition": "The energy of saddle 3 less that of the surface before the step. It's the path's largest rise from a minimum to a later saddle. The path itself starts 0.09 eV above the latter, and no barrier between those two was calculated. In HSE06-D3(BJ), another of the path's saddles or minima gives a larger value, which is the one given.", "eV": {"r²SCAN+rVV10": 0.86, "HSE06-D3(BJ)": 0.97, "rev-vdW-DF2": 0.48, "RPBE": 0.39}, "agreement": "The slab's 3 methods with dispersion span 0.49 eV, or 57% of r²SCAN+rVV10's value.", "zero_point_term_to_add_eV": {"r²SCAN+rVV10": -0.02}}, {"quantity": "reverse barrier", "definition": "The energy of saddle 3 less that of the path's end. It's the largest such rise on the way back from the path's end. In HSE06-D3(BJ), another of the path's saddles or minima gives a larger value, which is the one given.", "eV": {"r²SCAN+rVV10": 1.34, "HSE06-D3(BJ)": 1.44, "rev-vdW-DF2": 0.91, "RPBE": 0.86}, "agreement": "The slab's 3 methods with dispersion span 0.53 eV, or 40% of r²SCAN+rVV10's value.", "zero_point_term_to_add_eV": {"r²SCAN+rVV10": -0.03}}, {"quantity": "largest rise", "definition": "Each method's own largest rise from one state to a later one, between the reactants and the products, among the states that it calculated. In r²SCAN+rVV10 it's from the surface before the step to saddle 3.", "eV": {"r²SCAN+rVV10": 0.86, "HSE06-D3(BJ)": 0.97, "rev-vdW-DF2": 0.52, "RPBE": 0.46}, "agreement": "The slab's 3 methods with dispersion span 0.45 eV, or 52% of r²SCAN+rVV10's value.", "zero_point_term_to_add_eV": {"r²SCAN+rVV10": -0.02}}, {"quantity": "reaction energy", "definition": "The energy of the path's end less that of the surface before the step. It's negative where the step releases energy. The product is the minimum in which this path ends, and may not be the lowest.", "eV": {"r²SCAN+rVV10": -0.48, "HSE06-D3(BJ)": -0.48, "rev-vdW-DF2": -0.43, "RPBE": -0.46}, "agreement": "The slab's 3 methods with dispersion agree on the sign, and span 0.05 eV, or 10% of r²SCAN+rVV10's value. RPBE, without dispersion, has the same sign as r²SCAN+rVV10.", "zero_point_term_to_add_eV": {"r²SCAN+rVV10": 0.0}}, {"quantity": "reaction energy to the lowest product found", "definition": "The same equation's energy, to the lowest product of a separate search over sites and conformers, which was built by rule and relaxed by DFT. No path to that product was calculated. This case's series take this value. In it In23 is bonded to Ge27, Ge11 and Ge12; Ge11 is bonded to Ge7, Ge38, Ge39 and In23.", "eV": {"r²SCAN+rVV10": -0.58, "HSE06-D3(BJ)": -0.58, "rev-vdW-DF2": -0.51, "RPBE": -0.54}, "agreement": "The slab's 3 methods with dispersion agree on the sign, and span 0.07 eV, or 12% of r²SCAN+rVV10's value. RPBE, without dispersion, has the same sign as r²SCAN+rVV10."}], "rate_constants": {"about": "log₁₀ of rates in s⁻¹ over one saddle at one site, by harmonic transition-state theory. Each takes its method's energies, and r²SCAN+rVV10's quantum vibrations of the atoms that the zero-point terms cover, with those under 50 cm⁻¹ raised to that. The spread is that of the methods with dispersion. It isn't the whole error, since tunnelling, other paths, anharmonic motion and the other atoms' entropy are left out. None is given where a barrier is too low for the theory, or from a molecule that the method binds by under 3kT. They haven't been checked against measurements, and aren't rates of growth or etching.", "tables": [{"of": "From the surface before the step over saddle 3.", "rates": [{"celsius": 300, "log10_per_second": {"r²SCAN+rVV10": 5.7, "HSE06-D3(BJ)": 5.0, "rev-vdW-DF2": 9.1, "RPBE": 9.8}, "spread_in_decades": 4.1}, {"celsius": 400, "log10_per_second": {"r²SCAN+rVV10": 6.8, "HSE06-D3(BJ)": 6.2, "rev-vdW-DF2": 9.7, "RPBE": 10.3}, "spread_in_decades": 3.5}, {"celsius": 500, "log10_per_second": {"r²SCAN+rVV10": 7.6, "HSE06-D3(BJ)": 7.1, "rev-vdW-DF2": 10.2, "RPBE": 10.7}, "spread_in_decades": 3.1}]}, {"of": "Backwards from the path's end over saddle 3.", "rates": [{"celsius": 300, "log10_per_second": {"r²SCAN+rVV10": 1.7, "HSE06-D3(BJ)": 1.1, "rev-vdW-DF2": 5.5, "RPBE": 6.0}, "spread_in_decades": 4.4}, {"celsius": 400, "log10_per_second": {"r²SCAN+rVV10": 3.5, "HSE06-D3(BJ)": 2.9, "rev-vdW-DF2": 6.7, "RPBE": 7.1}, "spread_in_decades": 3.8}, {"celsius": 500, "log10_per_second": {"r²SCAN+rVV10": 4.8, "HSE06-D3(BJ)": 4.3, "rev-vdW-DF2": 7.6, "RPBE": 7.9}, "spread_in_decades": 3.3}]}]}, "notes": ["The search met a form of the surface 0.09 eV below the one that it began from, and energies count from the lower. A state that doesn't share that form may be too high by about as much.", "Where two minima follow each other on the path, the saddle between them wasn't located. They can differ in conformation or in bonding.", "HSE06-D3(BJ)'s values are less sure, since the program warned of saddle 1 and saddle 2 (gap may close)."], "states": {"about": "All of these are r²SCAN+rVV10's, unless a key names another method. An atom's number is its place in the cell, and a bonded neighbour is any atom within about 1.3 times the sum of the covalent radii, which at a saddle can be a mere contact. Energies count from the surface before the step, with any arriving gas far away. An imaginary wavenumber is from DFT's curvature along a direction that the optimiser's model gave, so its size is a lower limit. Bader's charges are left out where their basins were doubtful, and on a slab with covalent bonds between like atoms, where their signs can mislead. Löwdin's are on another scale, and are too positive by the electrons that their orbitals miss, as their mean shows. Atoms' moments are Hirshfeld's. A slab's gap and edges are those of the whole thin slab at its k-points, surface states and underside included, so they aren't the material's own. Those points omit Γ, so they can overstate even the slab's gap, and serve only to compare states. The dipole is the whole cell's, and is positive where its positive end is on top.", "in_order": [{"state": "the surface before the step", "is": "a minimum", "energy_eV": 0.0, "bonded_neighbours_Å": {"In23": "Ge7 2.60, Ge38 2.62, Ge11 2.62, Ge39 2.86", "Ge7": "Ge19 2.46, Ge8 2.47, Ge39 2.99, In23 2.60"}, "loewdin_charges_e": {"In23": 0.14, "Ge7": 0.05, "mean of all atoms": 0.03}, "moments_muB": {"cell": 1.0, "Ge8": 0.46}, "gap_eV": {"r²SCAN+rVV10": 0.59, "HSE06-D3(BJ)": 0.86}, "band_edges_from_the_vacuum_eV": {"r²SCAN+rVV10": {"highest_filled": -5.05, "lowest_empty": -4.46}, "HSE06-D3(BJ)": {"highest_filled": -5.12, "lowest_empty": -4.25}}, "dipole_e_Å": -0.07}, {"state": "the path's start", "is": "a minimum", "energy_eV": 0.09}, {"state": "saddle 1", "is": "a saddle", "energy_eV": 0.12, "imaginary_wavenumber_per_cm": 47, "bonded_neighbours_Å": {"In23": "Ge38 2.59, Ge7 2.59, Ge11 2.69, Ge39 2.75", "Ge7": "Ge19 2.47, Ge8 2.51, In23 2.59"}, "loewdin_charges_e": {"In23": 0.12, "Ge7": 0.12, "mean of all atoms": 0.03}, "moments_muB": {"cell": 1.0, "Ge11": 0.25, "In23": 0.11}, "gap_eV": {"r²SCAN+rVV10": 0.22, "HSE06-D3(BJ)": 0.41}, "dipole_e_Å": -0.09}, {"state": "intermediate 1", "is": "a minimum", "energy_eV": 0.08}, {"state": "saddle 2", "is": "a saddle", "energy_eV": 0.13, "imaginary_wavenumber_per_cm": 108, "bonded_neighbours_Å": {"In23": "Ge38 2.60, Ge7 2.62, Ge11 2.67, Ge39 2.76", "Ge7": "Ge19 2.47, Ge8 2.51, In23 2.62"}, "loewdin_charges_e": {"In23": 0.13, "Ge7": 0.11, "mean of all atoms": 0.03}, "moments_muB": {"cell": 1.0, "Ge8": 0.18, "Ge11": 0.12}, "gap_eV": {"r²SCAN+rVV10": 0.15, "HSE06-D3(BJ)": 0.32}, "dipole_e_Å": -0.1}, {"state": "intermediate 2", "is": "a minimum", "energy_eV": 0.0, "bonded_neighbours_Å": {"In23": "Ge7 2.60, Ge38 2.62, Ge11 2.62, Ge39 2.86", "Ge7": "Ge19 2.46, Ge8 2.47, Ge39 2.99, In23 2.60"}, "loewdin_charges_e": {"In23": 0.14, "Ge7": 0.05, "mean of all atoms": 0.03}, "moments_muB": {"cell": 1.0, "Ge8": 0.46}, "gap_eV": {"r²SCAN+rVV10": 0.59, "HSE06-D3(BJ)": 0.86}, "dipole_e_Å": -0.07}, {"state": "saddle 3", "is": "a saddle", "energy_eV": 0.86, "imaginary_wavenumber_per_cm": 61, "bonded_neighbours_Å": {"In23": "Ge7 2.54, Ge11 2.57", "Ge7": "In23 2.54, Ge19 2.55, Ge39 2.56, Ge38 2.80, Ge8 3.00"}, "loewdin_charges_e": {"In23": 0.36, "Ge7": -0.06, "mean of all atoms": 0.03}, "moments_muB": {"cell": 1.0, "Ge8": 0.4}, "gap_eV": {"r²SCAN+rVV10": 0.31, "HSE06-D3(BJ)": 0.54}, "dipole_e_Å": 0.01, "other_bonds_since_the_reactants": "Ge7–Ge38 formed, and In23–Ge38 and In23–Ge39 parted"}, {"state": "intermediate 3", "is": "a minimum", "energy_eV": 0.73, "other_bonds_since_the_reactants": "Ge7–Ge38 and Ge8–In23 formed, and Ge7–Ge8 and In23–Ge38 parted"}, {"state": "saddle 4", "is": "a saddle", "energy_eV": 0.79, "imaginary_wavenumber_per_cm": 71, "bonded_neighbours_Å": {"In23": "Ge7 2.63, Ge11 2.69, Ge8 2.88, Ge12 3.14, Ge24 3.27", "Ge7": "Ge38 2.50, Ge39 2.58, Ge19 2.58, In23 2.63"}, "loewdin_charges_e": {"In23": 0.27, "Ge7": -0.02, "mean of all atoms": 0.03}, "moments_muB": {"cell": 1.0, "Ge8": 0.21, "Ge7": 0.18, "In23": 0.12}, "gap_eV": {"r²SCAN+rVV10": 0.27, "HSE06-D3(BJ)": 0.48}, "dipole_e_Å": -0.05, "other_bonds_since_the_reactants": "Ge7–Ge38, Ge8–In23 and In23–Ge24 formed, and Ge7–Ge8 and In23–Ge38 parted"}, {"state": "intermediate 4", "is": "a minimum", "energy_eV": 0.66, "other_bonds_since_the_reactants": "Ge7–Ge38, Ge8–In23 and In23–Ge24 formed, and Ge7–Ge8 and In23–Ge38 parted"}, {"state": "the path's end", "is": "a minimum", "energy_eV": -0.48, "bonded_neighbours_Å": {"In23": "Ge19 2.62, Ge7 2.63, Ge8 2.70", "Ge7": "Ge11 2.43, Ge38 2.46, Ge39 2.50, In23 2.63"}, "loewdin_charges_e": {"In23": 0.27, "Ge7": -0.08, "mean of all atoms": 0.03}, "moments_muB": {"cell": 1.0, "Ge11": 0.45}, "gap_eV": {"r²SCAN+rVV10": 0.5, "HSE06-D3(BJ)": 0.77}, "dipole_e_Å": 0.0, "other_bonds_since_the_reactants": "Ge7–Ge11, Ge7–Ge38, Ge8–In23 and Ge19–In23 formed, and Ge7–Ge8, Ge7–Ge19, Ge11–In23, In23–Ge38 and In23–Ge39 parted"}]}, "structures": {"about": "Positions in Å of the reacting groups and the atoms that hold them, with the vacuum along +z. The slab is periodic in its plane, so two bonded atoms may be printed a cell apart. The minima and saddles are r²SCAN+rVV10's.", "the path's start": "Ge7 9.09 3.94 15.13; Ge8 11.52 3.93 15.78; Ge11 8.82 8.20 15.51; Ge12 11.20 8.03 14.92; Ge19 8.17 1.91 14.13; In23 7.83 6.06 14.42; Ge24 11.93 5.83 14.16; Ge38 5.86 6.01 12.76; Ge39 9.96 5.95 12.66", "saddle 1": "Ge7 9.09 4.00 15.13; Ge8 11.51 3.95 15.77; Ge11 8.75 8.26 15.86; Ge12 11.06 8.04 14.96; Ge19 8.17 1.94 14.12; In23 7.88 6.17 14.40; Ge24 11.92 5.88 14.16; Ge38 5.87 6.04 12.77; Ge39 9.96 5.91 12.64", "saddle 2": "Ge7 8.99 4.08 15.06; Ge8 11.43 3.96 15.63; Ge11 8.76 8.34 15.99; Ge12 11.03 8.05 14.99; Ge19 8.13 1.97 14.11; In23 7.91 6.37 14.41; Ge24 11.97 5.93 14.17; Ge38 5.90 6.05 12.78; Ge39 9.98 5.87 12.66", "saddle 3": "Ge7 8.28 4.66 14.18; Ge8 10.93 4.11 15.46; Ge11 9.06 9.05 16.24; Ge12 11.12 8.16 14.99; Ge19 8.04 2.13 13.95; In23 8.06 6.79 15.54; Ge24 11.96 5.99 14.19; Ge38 6.13 5.90 12.88; Ge39 9.97 5.85 12.68", "saddle 4": "Ge7 7.96 4.86 13.94; Ge8 11.64 4.23 15.85; Ge11 9.15 8.57 16.28; Ge12 11.24 8.18 15.02; Ge19 8.01 2.28 13.92; In23 9.30 5.90 15.94; Ge24 12.04 6.01 14.17; Ge38 5.99 5.86 12.78; Ge39 9.97 5.87 12.68", "the path's end": "Ge7 8.01 6.01 14.16; Ge8 11.81 3.99 15.89; Ge11 8.77 8.05 15.22; Ge12 11.20 7.99 14.88; Ge19 8.07 1.85 14.19; In23 9.17 3.95 15.31; Ge24 11.96 5.80 14.15; Ge38 5.98 6.01 12.78; Ge39 9.97 6.00 12.60"}, "run_times": ["r²SCAN+rVV10 relaxation in our DFT code, with the learned potential PET-MAD choosing the steps, 2 runs (144 atoms): 609 to 835 s each on 16 vCPUs (AMD EPYC).", "r²SCAN+rVV10 single point in our DFT code, with a search for lower electronic states, 16 runs (144 atoms): 318 to 808 s each on 16 vCPUs (AMD EPYC, Intel Xeon).", "a run of our DFT code that needed more memory, 12 runs (144 atoms): 444 to 1,797 s each on 16 vCPUs (AMD EPYC).", "r²SCAN+rVV10 relaxation in our DFT code, with the learned potential PET-MAD choosing the steps, 4 runs (144 atoms): 288 to 574 s each on 32 vCPUs (AMD EPYC, Intel Xeon).", "search for the step's paths with the learned potential PET-MAD and D3(BJ) (144 atoms): 2,925 s on 16 vCPUs (Intel Xeon).", "r²SCAN+rVV10 search for saddles and their ends in our DFT code, with the learned potential PET-MAD choosing the steps (144 atoms): 16,898 s on 32 vCPUs (Intel Xeon).", "rev-vdW-DF2 single point in our DFT code, with a search for lower electronic states, 2 runs (144 atoms): 311 to 328 s each on 16 vCPUs (AMD EPYC).", "RPBE single point in our DFT code, with a search for lower electronic states, 2 runs (144 atoms): 215 to 378 s each on 16 vCPUs (AMD EPYC).", "HSE06-D3(BJ) single point in our DFT code, with a search for lower electronic states, 2 runs (144 atoms): 35 to 36 s each on one H200.", "rev-vdW-DF2 single points on 6 structures in our DFT code, with a search for lower electronic states (144 atoms): 2,453 s on 16 vCPUs (AMD EPYC).", "RPBE single points on 6 structures in our DFT code, with a search for lower electronic states (144 atoms): 2,269 s on 16 vCPUs (AMD EPYC).", "HSE06-D3(BJ) single points on 6 structures in our DFT code, with a search for lower electronic states (144 atoms): 207 s on one H200.", "r²SCAN+rVV10 force constants by finite differences in our DFT code, 7 runs (144 atoms): 912 to 2,065 s each on 32 vCPUs (AMD EPYC, Intel Xeon)."]}